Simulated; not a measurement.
{"formula": "Ca3Cu2O4Br2", "space_group": "I4/mmm", "property": "effective masses", "method": {"name": "r²SCAN+rVV10 without spin–orbit coupling or phonons, as the bare bands' conductivity masses, averaged over each edge's carriers at 300 K", "program": "The DFT code and BoltzTraP2 26.3.1", "known_error": "We have no test on magnets, whose masses depend strongly on the functional."}, "notes": ["A carrier's mass is the harmonic mean over directions.", "The distance to the next band is the least at one k-point, among the states within 0.1 eV of the edge.", "The moments are held in their order, which a real crystal may have lost at 300 K. Another order, even of nearly the same energy, can halve or double a heavy mass.", "Values are capped at 50 mₑ. A heavier mass is only rough, and the interpolation's noise can make it far too light.", "The remaining notes are on the crystal's structure and ground state.", "Without a U, the gap in r²SCAN+rVV10 of a compound with moments on an open d shell can be several times too narrow.", "r²SCAN+rVV10 can choose the wrong magnetic order, or give one to a crystal that really has none."], "caution": "Some of these results are doubtful; see the notes after them.", "values": {"electron_mass_mₑ": 1.1, "electron_masses_by_direction_mₑ": {"in the ab plane": 0.73, "along c": "over 50"}, "electron_density_of_states_mass_mₑ": 3.1, "effective_density_of_conduction_states_at_300_K_per_cm3": 1.4e+20, "distance_to_the_next_conduction_band_of_its_spin_eV": 0.0, "hole_mass_mₑ": 0.51, "hole_masses_by_direction_mₑ": {"in the ab plane": 0.34, "along c": "over 50"}, "hole_density_of_states_mass_mₑ": 2.9, "effective_density_of_valence_states_at_300_K_per_cm3": 1.2e+20, "distance_to_the_next_valence_band_of_its_spin_eV": 0.0}, "structure": {"cell": {"a": 3.838, "c": 23.416}, "sites": [["Ca", "2a", 0, 0, 0], ["Ca", "4e", 0, 0, 0.1326], ["Cu", "4e", 0, 0, 0.4348], ["O", "8g", 0, 0.5, 0.0675], ["Br", "4e", 0, 0, 0.3078]], "relaxed_in": "r²SCAN+rVV10", "starting_structure": "a calculated one from the Materials Project"}, "ground_state": {"method": "r²SCAN+rVV10", "program": "dft", "energy_above_hull_meV_per_atom": 0, "magnetic_order": "antiferromagnetic"}, "notes_on_the_results": {"notes": ["Electrons: 0.73 mₑ in the ab plane and 250 along c, with a harmonic mean of 1.09. Their density-of-states mass, with all bands and valleys, is 3.12 mₑ. Two bands of one spin meet at the edge.", "Holes: 0.34 mₑ in the ab plane and over 450 along c, with a harmonic mean of 0.51. Their density-of-states mass, with all bands and valleys, is 2.89 mₑ. Two bands of one spin meet at the edge.", "The gap of these bands, 0.50 eV, is well under HSE06's, 2.72, but HSE06 can overstate the gaps of such compounds, so either may be the nearer.", "The magnetic cell is twice as large as the crystal's primitive cell. That folds the bands, so the next band can be the same one, brought from another wavevector."]}, "run_times": {"this_property": ["r²SCAN+rVV10 single point with band energies, 7 runs (22 atoms, 128 k-points, spin-polarised): from 17 s (bands at 2 k-points) to 1.9 min (bands at 320 k-points) on 16 vCPUs, summing to 7.5 min.", "BoltzTraP2, band interpolation and Boltzmann transport (22 atoms, 8 bands, 666 irreducible k-points): 10 s on 4 vCPUs (AMD EPYC).", "Together these used 2.0 vCPU-hours."]}}